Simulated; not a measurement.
{"formula": "MgAl2O4", "space_group": "Fd-3m", "property": "a dopant's or impurity's charge states, levels and formation energy", "of": {"defect": "Er on Mg's site"}, "series": ["Guests on Mg's site in MgAl2O4 (Fd-3m)", "Er on Mg's site in different crystals"], "results": {"r²SCAN": {"method": {"name": "r²SCAN supercell at one k-point, searched from several starting structures in PBEsol, corrected for its size, and set against HSE06's band edges, with the energies of the states that are stable or nearly so from a larger supercell of 182 atoms, with the 4f electrons of Er held in the core, as many as Er³⁺ has", "program": "VASP 6.6.1 for the supercells and the alignment of the band edges, and our DFT code for the host's permittivities, gap in HSE06 and competing phases, with our own scripts for the search, the relaxations and the size correction", "known_error": "As it's run here, 16 levels of single donors were 0.12 eV from measured ones on average, or 39% of their mean depth. It gave no value for 4 more, which may be the harder ones. The tests of the method as it's run here weren't blind: the calculation, and our rules for which values count, were refined after results on those cases had been seen, though nothing was fitted to them. With earlier builds and no larger supercell, a blind test missed our pass mark on 20 donors, whose depths were 0.15 eV from measured ones on average (75% of the mean depth). Any level at which the 4f shell of Er gains or loses an electron is missing, and so is any charge that needs one. Formation energies were checked only for 8 interstitial 3d metals in Si, and were 0.43 eV (16%) from measured ones on average, and mostly too low.", "formation_energies": "They are VASP's, all raised by 0.32 eV, which is our DFT code's difference from it on single points at a charge of +1, each with its own elements. That is because VASP's PAW files here are lighter. The codes' difference can change with the guest's valence and bonds, so at another charge most of that shift may not apply."}, "values": {"host_band_gap_in_HSE06_eV": 7.18, "stable_charges": [1, 0], "further_charges_may_be_stable": true, "transition_levels": [{"charges": "+1/0", "rests_on": "the carrier's orbital in the distorted cell without it, which avoids self-interaction", "above_valence_band_eV": 6.88, "below_conduction_band_eV": 0.3, "kind": "electron localised at the defect"}], "formation_energy_with_fermi_level_at_valence_band_top_eV": {"+1": -3.13, "0": 3.76, "-1": 11.63}, "formation_energy_with_fermi_level_in_mid_gap_eV": 0.47, "growth_for_these_energies": {"favours_the_defect": "most", "chemical_potentials_from_elements_at_0_K_eV": {"Er": -1.71, "Mg": -0.73}, "in_equilibrium_with": ["solid ErAl₂ from the Materials Project", "solid Al₂O₃ from the Materials Project", "solid Er₃Al₅O₁₂ from the Materials Project"]}, "unpaired_electrons_outside_4f_shells": {"+1": 0, "0": 1}, "capture_of_a_carrier": {"charge_before": 0, "captures": "hole", "zero_phonon_line_eV": 6.88, "relaxation_energy_eV": 1.38, "mean_phonon_energy_meV": 74, "huang_rhys_factor": 18.6, "classical_barrier_to_nonradiative_capture_eV": 5.5, "emission_peak_if_radiative_eV": 5.51, "emission_width_at_300_K_eV": 0.8}}, "bader_charges": {"method": "Bader's partition of r²SCAN's density in our DFT code, on VASP's structures and spins, in units of e. They are usually much smaller than formal charges.", "by_the_cell's_charge": {"+1": {"guest": 2.15, "atom_that_it_replaces": 1.75, "nearest_neighbours": [{"element": "O", "count": 4, "mean_charge": -1.63, "in_the_perfect_crystal": -1.73}]}}}, "second_code": {"method": "Our DFT code repeated the stable states in r²SCAN as single points on VASP's structures and spins, with its own PAW files and its own energies of the elements. It then searched each for a lower electronic state, with the spin free and the atoms held. The structures, the band edges, any change in a larger supercell and any hydrogen-like estimate are taken from the first calculation, so those aren't checked. For a localised carrier only the closed shell at its structure was repeated, since its energy is taken from that.", "levels_above_valence_band": {"(+1/0)": {"VASP_eV": 6.88, "dft_eV": 6.87, "difference_as_percent_of_the_gap": -0.2}}, "formation_energy_from_the_elements_in_mid_gap": {"VASP_eV": -0.83, "dft_eV": -0.52, "difference_as_percent": 38.1}, "search_by_charge": {"+1": "It found no state more than 0.05 eV lower."}}}, "HSE06": {"method": {"name": "HSE06 supercell at one k-point, with the atoms relaxed from where r²SCAN left them after a search in PBEsol, and corrected for its size, with r²SCAN's changes of energy in a larger supercell of 182 atoms, with the 4f electrons of Er held in the core, as many as Er³⁺ has", "program": "Our DFT code, after the semilocal runs in VASP 6.6.1, with our own scripts for the search, the relaxations and the size correction", "known_error": "As it's run here, 19 levels of single donors were 0.10 eV from measured ones on average, or 32% of their mean depth. It gave no value for 1 more, which may be the harder ones. The tests of the method as it's run here weren't blind: the calculation, and our rules for which values count, were refined after results on those cases had been seen, though nothing was fitted to them. With an earlier build of VASP, no larger supercell and the atoms held, a blind test missed our pass mark on 20 donors, whose depths were 0.13 eV from measured ones on average (59% of the mean depth). Any level at which the 4f shell of Er gains or loses an electron is missing, and so is any charge that needs one."}, "values": {"host_band_gap_eV": 7.18, "stable_charges": [1, 0], "further_charges_may_be_stable": true, "transition_levels": [{"charges": "+1/0", "rests_on": "a hydrogen-like model with r²SCAN's band mass", "above_valence_band_eV": 7.1, "below_conduction_band_eV": 0.08, "kind": "shallow donor"}]}}, "DD-RSH-CAM": {"method": {"name": "DD-RSH-CAM supercell at one k-point, with the atoms relaxed from where r²SCAN left them after a search in PBEsol, and corrected for its size, with r²SCAN's changes of energy in a larger supercell of 182 atoms, with the 4f electrons of Er held in the core, as many as Er³⁺ has", "program": "Our DFT code, after the semilocal runs in VASP 6.6.1, with our own scripts for the search, the relaxations and the size correction", "known_error": "As it's run here, 20 levels of single donors were 0.15 eV from measured ones on average, or 50% of their mean depth, and mostly too deep. The tests of the method as it's run here weren't blind: the calculation, and our rules for which values count, were refined after results on those cases had been seen, though nothing was fitted to them. With an earlier build of VASP, no larger supercell and the atoms held, a blind test missed our pass mark on 17 donors, whose depths were 0.19 eV from measured ones on average (79% of the mean depth). Any level at which the 4f shell of Er gains or loses an electron is missing, and so is any charge that needs one."}, "values": {"host_band_gap_eV": 9.23, "stable_charges": [1, -1], "further_charges_may_be_stable": true, "transition_levels": [{"charges": "+1/-1", "above_valence_band_eV": 8.72, "below_conduction_band_eV": 0.52}]}}}, "agreement": "The functionals r²SCAN, HSE06 and DD-RSH-CAM agree that this defect can turn positive (a donor level), but not on whether it can also turn negative (an acceptor level): in r²SCAN and HSE06 it is stable at a charge of +1 and 0; in DD-RSH-CAM at +1 and −1. A level counts here however deep it is, and needn't dope the crystal. Further charges may be stable in each. The one level that can be compared is (+1/0): r²SCAN and HSE06 put it 96% and 99% of the way up their gaps, and differ by 3% of the gap. In HSE06 it is taken as shallow, with a hydrogen-like model's depth. These results aren't independent: the hybrids start from r²SCAN's structures and spins, or from each other's, and try no other charge, and r²SCAN takes HSE06's band edges.", "formation_energy_from_the_elements_in_mid_gap": {"about": "The guest comes from its element at 0 K, and any atom that it replaces returns to its own, so no compound limits their chemical potentials. The Fermi level is in the middle of HSE06's gap, and each method has its own lowest charge there. The elements have r²SCAN's structures and magnetic orders in each method, but for weak moments and moves worth under 0.05 eV, and any change that r²SCAN found in a larger supercell is added in each. Unless it's noted otherwise, the r²SCAN and rev-vdW-DF2 values are VASP's, shifted by our DFT code's difference from it on single points in r²SCAN. The HSE06 value comes from the same code and supercells as its levels, with no dispersion forces. The rev-vdW-DF2 value comes from single points in VASP on r²SCAN's structures and spins, at each charge within 0.5 eV of the lowest in r²SCAN. HSE06's and rev-vdW-DF2's formation energies haven't been checked against measurements. The shift of VASP's values is 0.32 eV upwards. The 4f electrons of Er are held in the core, in the metal too, which may move all these values alike by some tenths of an eV.", "r²SCAN": {"program": "VASP, shifted towards our DFT code", "charge": 1, "energy_eV": -0.52}, "HSE06": {"program": "our DFT code", "charge": 1, "energy_eV": -0.45, "by_charge_with_fermi_level_at_valence_band_top_eV": {"+1": -4.04}}, "rev-vdW-DF2": {"program": "VASP, shifted towards our DFT code", "charge": 1, "energy_eV": -0.17}, "agreement": {"on_the_sign": "they agree", "spread_eV": 0.35, "spread_as_percent_of_the_mean_size": 92}}, "explaining_quantities": {"about": "These are for the first supercell, and the charges that came out stable, except those whose energy is only an estimate. Each functional relaxes from the last one's structure, and stops once it's predicted to gain under 8 meV more (16 in r²SCAN, after its first step), so distances may be a few hundredths of an Å off its own minimum, or still the last one's. One k-point can split bonds that should be equal, by as much as 6% for a soft centre in a narrow gap, and so a splitting of that size doesn't show a real distortion. A guest's move off its site may be false too. Orbitals are Kohn–Sham ones at the supercell's one k-point, which misses the band edges, and count from that functional's own valence-band top with no correction for the cell's charge, so they aren't transition levels. The nearest atoms needn't all be bonded.", "host_band_edges_on_r²SCAN's_structure_with_the_mean_potentials_aligned": {"r²SCAN": {"valence_band_top_eV": 0.0, "conduction_band_bottom_eV": 6.2}, "HSE06": {"valence_band_top_eV": -0.86, "conduction_band_bottom_eV": 6.32}}, "host_static_permittivity_in_r²SCAN_principal_values": [8.0, 8.0, 8.0], "r²SCAN": {"moments_and_shares": "within VASP's atomic spheres", "nearest_atoms_of_the_replaced_atom_Å": {"O": [1.94, 1.94, 1.94, 1.94]}, "by_charge": {"+1": {"no_atom_moved_in_this_functional": true, "nearest_atoms_Å": {"O": [2.04, 2.05, 2.05, 2.05]}, "guest_off_its_site_Å": 0.0, "largest_move_of_a_host_atom_Å": 0.11, "the_cell's_moment_μB": 0, "highest_filled_orbital": {"eV": -0.07, "percent_on_the_guest": 0}, "lowest_empty_orbital": {"eV": 6.88, "percent_on_the_guest": 5}}, "0": {"nearest_atoms_Å": {"O": [2.04, 2.05, 2.08, 2.19]}, "guest_off_its_site_Å": 0.18, "largest_move_of_a_host_atom_Å": 0.18, "percent_of_the_trapped_carrier_on_the_guest": 55}}}, "HSE06": {"moments_and_shares": "Hirshfeld's and Voronoi's, in our DFT code", "nearest_atoms_of_the_replaced_atom_Å": {"O": [1.94, 1.94, 1.94, 1.94]}, "by_charge": {"+1": {"nearest_atoms_Å": {"O": [2.06, 2.06, 2.06, 2.06]}, "guest_off_its_site_Å": 0.0, "largest_move_of_a_host_atom_Å": 0.12, "the_cell's_moment_μB": 0, "highest_filled_orbital": {"eV": -0.07, "percent_on_the_guest": 0}, "lowest_empty_orbital": {"eV": 7.88, "percent_on_the_guest": 3}}}}, "DD-RSH-CAM": {"moments_and_shares": "Hirshfeld's and Voronoi's, in our DFT code", "nearest_atoms_of_the_replaced_atom_Å": {"O": [1.95, 1.95, 1.95, 1.95]}, "by_charge": {"+1": {"nearest_atoms_Å": {"O": [2.06, 2.07, 2.07, 2.07]}, "guest_off_its_site_Å": 0.0, "largest_move_of_a_host_atom_Å": 0.12, "the_cell's_moment_μB": 0, "highest_filled_orbital": {"eV": -0.08, "percent_on_the_guest": 0}, "lowest_empty_orbital": {"eV": 9.98, "percent_on_the_guest": 3}}, "-1": {"nearest_atoms_Å": {"O": [2.08, 2.14, 2.14, 2.15]}, "guest_off_its_site_Å": 0.13, "largest_move_of_a_host_atom_Å": 1.1, "the_cell's_moment_μB": 0, "highest_filled_orbital": {"eV": 6.1, "percent_on_the_guest": 19}, "lowest_empty_orbital": {"eV": 10.11, "percent_on_the_guest": 8}}}}}, "structure": {"host": {"relaxed_in": "r²SCAN", "relaxed_by": "our DFT code", "origin_choice": 2, "cell": {"a": 8.085}, "sites": [["Mg", "8a", 0.125, 0.125, 0.125], ["Al", "16d", 0.5, 0.5, 0.5], ["O", "32e", 0.2636, 0.2636, 0.2636]], "starting_structure": "a measured one from the Crystallography Open Database"}, "defect_in_r²SCAN": {"supercell_vectors_Å": [[-8.085, -4.042, 4.042], [-4.042, 4.042, 8.085], [-4.042, 8.085, -4.042]], "the_16_nearest_atoms_from_the_guest_by_charge_Å": {"+1": [["O", 1.19, -1.17, -1.18], ["O", -1.18, -1.17, 1.19], ["O", 1.18, 1.18, 1.18], ["O", -1.18, 1.19, -1.18], ["O", 0.89, -3.11, 0.89], ["O", -0.89, -3.11, -0.89], ["O", -3.12, -0.89, -0.9], ["O", -0.89, 0.9, 3.12], ["O", -0.89, -0.89, -3.12], ["O", 3.12, 0.89, -0.89], ["O", -0.89, 3.13, 0.9], ["O", -3.12, 0.9, 0.89], ["O", 0.9, 0.9, -3.12], ["O", 0.9, 3.13, -0.9], ["O", 3.13, -0.89, 0.9], ["O", 0.9, -0.89, 3.13]], "0": [["O", 1.08, 1.13, 1.31], ["O", 1.08, -1.33, -1.13], ["O", -1.4, 1.09, -1.08], ["O", -1.33, -1.24, 1.22], ["Mg", 1.8, 1.87, -1.88], ["O", 3.08, 0.81, -0.82], ["O", 3.0, -0.97, 0.96], ["Al", 2.97, 0.96, 1.1], ["Al", 2.97, -1.11, -0.97], ["Al", 0.91, 3.01, 1.1], ["O", 0.77, 3.14, -0.81], ["Al", 0.91, -1.1, -3.02], ["Al", -1.16, 2.99, -0.95], ["Al", -1.15, 0.94, -2.99], ["O", -1.02, 3.05, 0.97], ["O", 0.77, 0.81, -3.17]]}}}, "notes": {"on all the methods": ["Charges from +1 to −1 were calculated, in a supercell of 84 atoms whose images lie 9.9 Å apart. There, at one mean-value k-point, away from Γ, VASP relaxed 16 defect structures with PBEsol, and then, with r²SCAN, the best at each charge that the defect held. A relaxation stops, often at its first step in the second functional, once it is predicted to gain under 4 meV more in the first or 8 meV in the second (16 after its first step), and that gain is counted. One that runs out of steps may have up to 50 meV left. The size correction (after Kumagai and Oba) uses a static permittivity of 8.0. Of the structures in PBEsol, 4 began from random distortions, at a charge of +1. Where PBEsol left other forms near the best there, the lowest few were relaxed in r²SCAN too. Last, two in PBEsol began from the best structure of a nearby charge. That stage found no clearly lower state that is counted.", "The 4f electrons of Er are held in the core, so any band edge, level or trapping that they would bring is left out. At a charge of −1 the extra electrons spread widely from each of the search's usual starting structures that settled in PBEsol, whose conduction band lies too low. So three distorted starting structures were relaxed again at a k-point where that band lies 0.95 eV higher. The lowest structure that kept those electrons localised was relaxed in r²SCAN at the usual k-point, and kept them there too.", "Only the nearest neighbours are listed, so longer bonds may be left out.", "Every value leaves out spin–orbit coupling, which in r²SCAN hardly changes the host's gap.", "The host was relaxed with its symmetry kept. On a coarser k-mesh that both codes took, VASP's gap with the supercell's PAW files differs from our DFT code's in HSE06 by −0.018 eV (−0.3%), and in DD-RSH-CAM by −0.079 eV (−0.9%). The conduction-band bottom is set by our DFT code's gap, so depths below it from VASP's cells would change by as much against VASP's own.", "DD-RSH-CAM's share of exact exchange comes from the electronic permittivity in r²SCAN, and wasn't made self-consistent. Fitted to the screening in the random-phase approximation on r²SCAN's bands, its inverse range is 1.50 Å⁻¹.", "The search can still miss a lower structure. In 91 settled defects of a random sample, twelve further random starting structures at each charge that they held lowered the least energy at some Fermi level by over 0.1 eV in 11, in r²SCAN's first supercell. The median of those falls was 0.4 eV (17% of the gap), and the largest 1.9 eV. Counting unstable charges too, 27 of 424 states fell by over 0.1 eV. This record's values include no such further random structures.", "To scale any error here, 0.1 eV is 1.4% of this crystal's gap in HSE06. The tests and other runs of ours that the methods' notes cite mostly used earlier builds of the programs."], "on r²SCAN": ["Aligned by the mean electrostatic potential, HSE06's valence-band top lies 0.86 eV below r²SCAN's, and its conduction-band bottom 0.11 eV above r²SCAN's, whose gap is 6.20 eV with the supercell's settings. Unless it is said below, a deep level stays put while those edges move, so its depth changes by that edge's shift.", "With r²SCAN, VASP also relaxed the states that are stable or nearly so in a larger supercell, of 182 atoms whose images lie 12.8 Å apart, and corrected them likewise. That changed their energies by +0.01 eV at +1 and −0.07 eV at 0 with the electron trapped. The results include those changes, while the structures and the relaxation that follows a capture are the first cell's. Any other charge takes the change of the nearest one that was repeated without a trapped carrier. Counting from the valence-band top, the first cell alone gave (+1/0) at 6.96 eV.", "At the level (+1/0) the electron is localised on a single Er (one with 4 O neighbours). Its energy is taken from the orbital that it fills, in the distorted cell with that orbital empty, since r²SCAN would spread it out, and moves with the conduction-band bottom from r²SCAN to HSE06. It isn't known whether the defect can turn negative, since no starting structure put a second electron into the first one's distortion.", "At a charge of +1, it has 4 O at 2.05 Å, where Mg had 4 O at 1.94 Å. At a charge of 0 the defect has the localised electron. 55% of its orbital is on one Er. The Er's 4 bonds to O, of 2.05 Å, change by between −0.01 and +0.14 Å. The Er moves 0.18 Å relative to those neighbours.", "At a charge of −1 it or the atoms near it can rearrange, but the best such structure that was found misses being stable by 0.69 eV where it comes nearest: it has 4 O at 2.05 to 2.13 Å, where Mg had 4 O at 1.94 Å, and one O atom has moved 1.1 Å off its site.", "At a charge of 0 the defect can capture a hole from the valence-band top, which frees 6.88 eV. The atoms then move, by 2.6 amu^½ Å in mass-weighted distance, and give 1.38 eV to phonons, so the emission peaks at 5.51 eV. Of that relaxation, 0.45 eV is the correction for the cell's size, mostly for the ions' polarisation beyond it. The motion and its forces are only those within the cell. By the forces that set off that motion, the phonons' mean energy is 74 meV, and so the Huang–Rhys factor is 19. That makes the band 0.75 eV wide at half its height in the cold, and 0.80 eV at 300 K. The two states' parabolas cross 5.5 eV up, which is the classical barrier to capture without light. Any error in HSE06's gap passes into these energies. Stiff modes rule the phonons' mean energy, so the Huang–Rhys factor is a lower bound. This isn't the light of a transition within Er's own d or f shells, which wasn't calculated. The hole is taken from its band's edge, though by this method it first traps itself in this crystal, by 0.67 eV, which would lower the zero-phonon line by as much. In our tests of an earlier version of this method in GaN, emission peaks were 0.15 to 0.9 eV too low, or 4 to 26% of its gap.", "O₂ is taken as no richer than at 1000 K and 1 bar, and all else is at 0 K. With the Fermi level less than 3.13 eV above the valence-band top its energy is below zero, so it would form until it had pushed the Fermi level back.", "HSE06 often makes so wide a gap too narrow, by a few tenths of an eV or, in the widest, by over 2 eV, so levels may lie further from one edge or both than is given, and one just inside the true gap may be missed. The edges' error also passes into the formation energies of charged states, and of those with a shallow or localised carrier.", "The chemical potentials rest on energies at 0 K in r²SCAN, by our DFT code, of the elements, the host and any competing phases, each relaxed within its symmetry and searched for lower magnetic states in small cells. Those phases were picked from lists of known and predicted crystals by earlier calculations and learned potentials' estimates, so one may have been missed. Unmeasured cells that seem to be only the host with a little of the guest weren't counted.", "In our DFT code's runs too the 4f electrons of Er were held in the core, which can put a potential that is counted from the metal some tenths of an eV off."], "on HSE06": ["Our DFT code then relaxed the perfect cell and three of the defect's structures in HSE06, on the same lattice. The perfect cell's atoms hardly moved. The valence-band top and the gap of 7.18 eV are HSE06's by our DFT code for the crystal's own cell, whose atoms were relaxed likewise, but on a k-mesh and with its symmetry kept. That hardly changed the gap.", "At each structure's end our DFT code searched for a lower electronic state, with the net spin free. The atoms were held in that search, so it can miss a state that is lower only once they have moved. For the states that count it found none more than 0.03 eV lower.", "With r²SCAN, VASP also relaxed the states that are stable or nearly so in a larger supercell, of 182 atoms whose images lie 12.8 Å apart, and corrected them likewise. That changed their energies by +0.01 eV at +1 and −0.07 eV at 0. HSE06 wasn't run in that cell, and its energies at those charges are given the same changes. Any other charge takes the change of the nearest one that was repeated without a trapped carrier. Where its own electron is spread and not trapped, that state takes the change of the one without it.", "As the Fermi level rises through the gap, the defect's charge goes from +1 to 0. (+1/0) is shallow: no deeper state of its electron was found, and a hydrogen-like model with a calculated band mass of 0.4 free-electron masses binds it by roughly 0.084 eV. No negative state was found to be stable in the gap (but no starting structure put a second electron into the first one's distortion).", "Counting from the valence-band top, the study from r²SCAN's energies, in the same gap, has (+1/0) at 6.88 eV. That study's energy at a charge of 0 isn't plain r²SCAN's, whose self-interaction tends to spread a carrier. The trapped electron's energy is taken from its orbital, as calculated in the same structure without that carrier.", "At a charge of +1, it has 4 O at 2.06 Å, where Mg had 4 O at 1.94 Å.", "At a charge of −1 it can rearrange, but the best such structure that was found misses being stable by 0.17 eV where it comes nearest: it has 4 O at 2.07 to 2.13 Å, where Mg had 4 O at 1.94 Å, and one O atom has moved 1.1 Å off its site.", "The defect's own relaxation in HSE06 gained 0.01 eV at +1, 0.01 eV at 0 and 0.01 eV at −1.", "A shallow level's depth isn't the hybrid's own, since the model takes the mass and permittivity that the study in r²SCAN used. HSE06 often makes so wide a gap too narrow, by a few tenths of an eV or, in the widest, by over 2 eV, so levels may lie further from one edge or both than is given, and one just inside the true gap may be missed."], "on DD-RSH-CAM": ["Our DFT code then relaxed the perfect cell and three of the defect's structures in DD-RSH-CAM, on the same lattice. The perfect cell's atoms moved by up to 0.01 Å, which gained 0.05 eV, and the defect's structures were given the same moves beforehand. The valence-band top and the gap of 9.24 eV are DD-RSH-CAM's by our DFT code for the crystal's own cell, whose atoms were relaxed likewise, but on a k-mesh and with its symmetry kept. That narrowed the gap by 0.02 eV. DD-RSH-CAM's share of exact exchange falls from 100% at short range to 34% at long range, which is the inverse of the crystal's electronic permittivity, and is half way between at 0.3 Å.", "At each structure's end our DFT code searched for a lower electronic state, with the net spin free. The atoms were held in that search, so it can miss a state that is lower only once they have moved. For the states that count it found none more than 0.03 eV lower.", "With r²SCAN, VASP also relaxed the states that are stable or nearly so in a larger supercell, of 182 atoms whose images lie 12.8 Å apart, and corrected them likewise. That changed their energies by +0.01 eV at +1 and −0.07 eV at 0. DD-RSH-CAM wasn't run in that cell, and its energies at those charges are given the same changes. Any other charge takes the change of the nearest one that was repeated without a trapped carrier. Where its own electron is spread and not trapped, that state takes the change of the one without it.", "As the Fermi level rises through the gap, the defect's charge goes from +1 to −1. (+1/−1) lies 8.72 eV above the valence-band top and 0.52 eV below the conduction-band bottom. It takes more than one electron at once (negative U), and there the charge 0 lies 0.16 eV higher.", "Counting from the valence-band top, the study from r²SCAN's energies, in HSE06's gap of 7.2 eV, has (+1/0) at 6.88 eV. That puts (+1/0) 0.30 eV below HSE06's conduction-band bottom. That study's energy at a charge of 0 isn't plain r²SCAN's, whose self-interaction tends to spread a carrier. The trapped electron's energy is taken from its orbital, as calculated in the same structure without that carrier.", "At a charge of +1, it has 4 O at 2.07 Å, where Mg had 4 O at 1.95 Å. At a charge of −1, it has 4 O at 2.08 to 2.15 Å, where Mg had 4 O at 1.95 Å, and one O atom has moved 1.1 Å off its site.", "The defect's own relaxation in DD-RSH-CAM gained 0.01 eV at +1, 0.02 eV at 0 and 0.03 eV at −1.", "The following capture's numbers are only for information, and aren't settled, since one of its two states isn't counted as stable. At a charge of −1 the defect can capture a hole from the valence-band top, which frees 8.56 eV. The atoms then move, by 6.1 amu^½ Å in mass-weighted distance, and give 1.76 eV to phonons, so the emission peaks at 6.79 eV. Of that relaxation, 0.42 eV is the correction for the cell's size, mostly for the ions' polarisation beyond it. The motion and its forces are only those within the cell. Any error in DD-RSH-CAM's gap passes into these energies. So this capture's relaxation may include a step from one well to another, which one pair of parabolas doesn't describe, and no phonon energy, Huang–Rhys factor, barrier or width is given. This capture is at the level (0/−1), 8.56 eV above the valence-band top and 0.68 eV below the conduction-band bottom. That isn't among the levels above, since the state at a charge of 0 misses being stable by 0.16 eV where it comes nearest. In that state, with one unpaired electron and 47% of the atoms' spin on one Er and one Mg, it has 4 O at 2.07 to 2.20 Å, where Mg had 4 O at 1.95 Å.", "No starting structure put a second electron into the first one's distortion, so a state with two may lie lower than any here, which would deepen its level or add one.", "In our tests on oxides of Zn, Cd or main-group metals, DD-RSH-CAM's gap was usually wider than the measured one, in nine of them by 0.7 eV on average. So this gap may be too wide, and levels may lie nearer one edge or both than is given.", "This Er has its usual valence at a charge of +1, so at −1 the last electrons may be trapped on the host's atoms beside it."]}, "run_times": ["HSE06 single point, with a search for lower states, in our DFT code (84 atoms): 163 s on 8 vCPUs (AMD EPYC).", "HSE06 relaxation, with a search for lower states, in our DFT code, 4 runs (84 atoms): 75 to 804 s each on 8 vCPUs (AMD EPYC, Intel Xeon).", "HSE06 band edges of the host in our DFT code (14 atoms): 12 s on 16 vCPUs (AMD EPYC).", "HSE06 relaxation of the host's own cell in our DFT code (14 atoms): 20 s on 8 vCPUs (AMD EPYC).", "HSE06 band edges of the host in our DFT code (14 atoms): 80 s on 8 vCPUs (Intel Xeon).", "DD-RSH-CAM single point, with a search for lower states, in our DFT code, 2 runs (84 atoms): 335 to 339 s each on 8 vCPUs (AMD EPYC).", "DD-RSH-CAM relaxation, with a search for lower states, in our DFT code, 4 runs (84 atoms): 305 to 1,118 s each on 8 vCPUs (AMD EPYC, Intel Xeon).", "DD-RSH-CAM band edges of the host in our DFT code (14 atoms): 18 s on 16 vCPUs (AMD EPYC).", "DD-RSH-CAM relaxation of the host's own cell in our DFT code (14 atoms): 108 s on 8 vCPUs (Intel Xeon).", "DD-RSH-CAM band edges of the host in our DFT code (14 atoms): 52 s on 8 vCPUs (AMD EPYC).", "HSE06 single point of a reference in our DFT code, 2 runs (2 atoms): 24 to 30 s each on 8 vCPUs (AMD EPYC).", "r²SCAN single point, with a search for lower states, in our DFT code, 3 runs (84 atoms): 34 to 79 s each on 8 vCPUs (AMD EPYC, Intel Xeon).", "r²SCAN single point of a reference in our DFT code, 2 runs (2 atoms): 4 to 5 s each on 8 vCPUs (AMD EPYC)."]}